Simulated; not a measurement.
{"formula": "TbOF", "space_group": "R-3m", "property": "band gap under pressure", "method": {"name": "r²SCAN, from cells of slightly less and more volume with the shape and atoms relaxed, at 0 K", "program": "our DFT code", "known_error": "In our tests of r²SCAN on nine mostly stiff crystals without moments, the gap's dE/d ln V was on average 1.0 eV from the measured one and its dE/dP 7 meV per GPa, though a soft crystal's error per GPa can be many times that; none of those tests used our PAW files with 4f in the core."}, "notes": ["With 4f held in the core, the band edges are those of the other electrons, and the real crystal may have a 4f level between them.", "The remaining notes are on the crystal's structure and ground state.", "Tb is calculated as trivalent, with its 4f electrons held in the core, so their moment and levels are left out. Its PAW file is pslibrary's, regenerated with an added f projector that was set by agreement with VASP.", "Tb's filled 4f level can really lie above the anions' bands, and narrow the gap greatly.", "The gap in r²SCAN is usually too narrow, unless a real 4f level lies inside it."], "caution": "The crystal's structure or ground state is in some doubt; see the notes after the results.", "values": {"gap_slope_with_pressure_meV_per_GPa": 11.1, "gap_slope_with_log_volume_eV": -1.67, "least_direct_gap_slope_with_log_volume_eV": -1.67, "hydrostatic_bulk_modulus_GPa": 151}, "structure": {"cell": {"a": 3.814, "c": 18.974}, "sites": [["Tb", "6c", 0, 0, 0.2417], ["O", "6c", 0, 0, 0.1213], ["F", "6c", 0, 0, 0.3696]], "relaxed_in": "r²SCAN", "starting_structure": "a calculated one from the Materials Project"}, "ground_state": {"method": "r²SCAN", "program": "our DFT code", "energy_above_hull_meV_per_atom": 0, "band_gap_eV": 5.44, "magnetic_order_without_4f_moments": "none"}, "notes_on_the_results": {"notes": ["With 2% less and more volume (steps of 0.02 in ln V), and the shape and atoms relaxed, the pressure changes by +3.17 and −2.87 GPa, which is a bulk modulus of 151 GPa. Each 1% of volume changes a by 0.31% and c by 0.39%.", "The r²SCAN gap changes by +33 meV when squeezed and by −34 meV when stretched, so dE/d ln V is −1.67 eV and dE/dP is 11.1 meV per GPa.", "The gap stays direct, so the least direct gap has nearly the same slope.", "The remaining notes are on the crystal's structure and ground state.", "Learned potentials relaxed some other structures of this formula and put them higher, and DFT didn't calculate them, so one may still be lower."]}, "run_times": {"this_property": ["Our DFT code, r²SCAN relaxation in a fixed cell, 5 runs (6 atoms, 500 k-points): from 10 s (2 steps) to 16 s (5 steps) on 4 vCPUs (AMD EPYC), summing to 65 s.", "Our DFT code, r²SCAN single point with band energies, 3 runs (6 atoms, 108 k-points, bands at 40 k-points): 6 s each on 4 vCPUs (AMD EPYC), summing to 18 s.", "Together these used 5.5 vCPU-minutes."]}}